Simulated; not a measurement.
{"formula": "Cu2O", "space_group": "Cmcm", "property": "surface energy and band edges", "of": {"face": "(0 2 1)", "termination": "half a plane of Cu, with Cu at 1.14 Å and O at 1.35 Å beneath it as cut"}, "method": {"name": "r²SCAN on a slab, with HSE06 for the band edges that are marked so", "program": "dft", "known_error": "In our tests on ten faces, ionisation energies were on average 0.4 eV off in HSE06 and 0.8 in r²SCAN, and up to 1.1 and 1.7 too low (MgO), and seven faces' affinities 0.3 and 0.4 eV off on average, and up to 0.9 and 1.2; the surface energy is untested."}, "notes": ["The band edges are the crystal's own, and leave out the face's states in the gap.", "The cut leaves half of one plane on each side, and a face that ends in a whole plane can have very different values.", "The cut breaks 19.6 Cu–Cu (2.68 to 2.73 Å) and 3.9 Cu–O (1.85 Å) bonds per nm², for the two new faces together.", "The Cu–Cu pairs were taken for bonds by their distances alone. Here those atoms are at most weakly bonded to each other, so those pairs are better read as contacts.", "The slab is bare and stoichiometric. A learned potential (PET-OMat) chose its cut and starting positions, from which r²SCAN relaxed it, with its middle held. A reconstruction may have been missed.", "The remaining notes are on the crystal's structure and ground state.", "r²SCAN binds monovalent Cu in oxides too weakly against divalent Cu and the metal, by about 0.1 eV for each Cu atom in our test against measurement. So it makes Cu₂O unstable against CuO and Cu, though the real one is stable.", "r²SCAN puts Cu's and Ag's filled d levels too high, so such a compound's gap is typically 0.8 to 1.5 eV too narrow, and can close."], "caution": "Some of these results are doubtful; see the notes after them.", "structure": {"cell": {"a": 3.692, "b": 7.215, "c": 5.888}, "sites": [["Cu", "4a", 0, 0, 0], ["Cu", "4c", 0, 0.311, 0.25], ["O", "4c", 0, 0.8437, 0.25]], "relaxed_in": "r²SCAN", "starting_structure": "a calculated one from the Open Quantum Materials Database", "slab": {"atoms": 84, "thickness_A": 21.5, "surface_cell": {"a": 3.69, "b": 13.81, "gamma": 90.0}}}, "values": {"surface_energy_J_per_m2": 0.4, "ionisation_energy_eV": 4.88, "electron_affinity_eV": 4.16, "ionisation_energy_hse06_eV": 5.64, "electron_affinity_hse06_eV": 3.73, "gap_at_face_eV": 0.1, "filled_surface_states_above_valence_top_eV": 0.37, "empty_surface_states_below_conduction_bottom_eV": 0.24, "tensile_surface_stress_averaged_over_directions_N_per_m": 0.7, "outer_atoms_move_out_from_slab_middle_A": {"Cu": -2.88}}, "measured": ["Measured on Cu2O (cuprite, Pn-3m): electron affinity 3.1 eV (300 K, approximate value).", "Measured on Cu2O (cuprite, Pn-3m): electron affinity 3.2 eV.", "Measured on Cu2O (cuprite, Pn-3m): electron affinity 3.3 eV (approximate).", "Measured on Cu2O (Pn-3m): ionisation energy 5.4 eV."], "ground_state": {"method": "r²SCAN", "program": "dft", "energy_above_hull_meV_per_atom": 120, "magnetic_order": "none"}, "notes_on_the_results": {"notes": ["Relaxing moves Cu atoms by up to 2.9 Å, so the values are of a face that has rearranged, and may no longer end as it was cut.", "The remaining notes are on the crystal's structure and ground state.", "Another structure of this formula, a measured one (COD 9007497) in space group Pn-3m, lies 93 meV per atom below the crystal."]}, "run_times": {"this_property": ["The learned potential PET-OMat, first guess at the structure, which DFT may not use (6 atoms): 7 s on 4 vCPUs (Intel Xeon).", "The learned potential PET-OMat, screening and relaxations of candidate slabs, 3 runs (at most 128 atoms): from 97 s (1 face) to 6.7 min (13 faces) on 16 vCPUs (AMD EPYC), summing to 10 min.", "r²SCAN relaxation in a fixed cell, 6 runs (cell with vacuum): from 16 s (24 atoms, 24 k-points, 4 steps) to 1.8 min (84 atoms, 12 k-points, 5 steps) on 16 vCPUs (AMD EPYC), summing to 4.6 min.", "r²SCAN single point, 6 runs: from 12 s (6 atoms, 400 k-points) to 39 s (24 atoms, 40 k-points, cell with vacuum) on 4 vCPUs (AMD EPYC), summing to 2.2 min.", "r²SCAN single point, 6 runs (cell with vacuum): from 14 s (30 atoms, 35 k-points) to 72 s (84 atoms, 24 k-points) on 16 vCPUs (AMD EPYC), summing to 3.2 min.", "r²SCAN single point with band energies, 3 runs (cell with vacuum): from 45 s (36 atoms, 40 k-points, bands at 33 k-points) to 2.5 min (84 atoms, 24 k-points, bands at 21 k-points) on 16 vCPUs (AMD EPYC), summing to 4.1 min.", "r²SCAN single point with band energies, 2 runs (6 atoms, bands at 1 k-point): 6 s (240 k-points) and 6 s (300 k-points) on 4 vCPUs (AMD EPYC).", "HSE06 single point with band energies (6 atoms, 240 k-points, bands at 2 k-points): 17 s on 16 vCPUs (AMD EPYC).", "HSE06 single point, 2 runs (cell with vacuum): 2.9 min (24 atoms, 15 k-points) and 7.2 min (30 atoms, 12 k-points) on 16 vCPUs (AMD EPYC).", "HSE06 single point (60 atoms, 10 k-points, cell with vacuum): 52 min on 32 vCPUs (AMD EPYC).", "Together these used 36 vCPU-hours.", "These runs were for 3 cuts of its faces together."]}}